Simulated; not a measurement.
{"formula": "C15H13ClN2O2S", "space_group": "P-1", "property": "electric field gradients and quadrupole couplings", "method": {"name": "r²SCAN+rVV10", "program": "dft", "known_error": "In our tests on 74 crystals, 83 quadrupole couplings of various elements lay typically 10% from the measured ones, and within 25% four times in five, though small ones can be far off."}, "notes": ["The gradients are for atoms at rest. Vzz is the tensor's principal value of largest size. A coupling is the size of eQVzz/h, for the isotope's tabulated quadrupole moment Q (Stone, IAEA, INDC(NDS)-0833, 2021). A site's number counts its element's sites in the structure's order.", "Our tests had no ²H, and no ¹⁴N in a molecule. Where water or a CH₃, NH₃ or NH₄ group turns, a measured coupling is an average, and can be far smaller.", "The remaining notes are on the crystal's structure and ground state.", "In a crystal of molecules, the gap in r²SCAN+rVV10 was typically 35 to 45% narrower than by G₀W₀ in our tests."], "caution": "Some of these results are doubtful; see the notes after them.", "values": {"sites": {"C1": {"Vzz_1e21_V_per_m2": 3.12, "asymmetry": 0.26}, "C2": {"Vzz_1e21_V_per_m2": 1.88, "asymmetry": 0.38}, "C3": {"Vzz_1e21_V_per_m2": 1.64, "asymmetry": 0.62}, "C4": {"Vzz_1e21_V_per_m2": 2.66, "asymmetry": 0.31}, "C5": {"Vzz_1e21_V_per_m2": -3.13, "asymmetry": 0.16}, "C6": {"Vzz_1e21_V_per_m2": -3.4, "asymmetry": 0.54}, "C7": {"Vzz_1e21_V_per_m2": 1.43, "asymmetry": 0.77}, "C8": {"Vzz_1e21_V_per_m2": 2.88, "asymmetry": 0.06}, "C9": {"Vzz_1e21_V_per_m2": 3.15, "asymmetry": 0.01}, "C10": {"Vzz_1e21_V_per_m2": 3.56, "asymmetry": 0.08}, "C11": {"Vzz_1e21_V_per_m2": -3.56, "asymmetry": 0.12}, "C12": {"Vzz_1e21_V_per_m2": 4.43, "asymmetry": 0.13}, "C13": {"Vzz_1e21_V_per_m2": 1.97, "asymmetry": 0.35}, "C14": {"Vzz_1e21_V_per_m2": 3.21, "asymmetry": 0.72}, "C15": {"Vzz_1e21_V_per_m2": -2.11, "asymmetry": 0.87}, "H1": {"Vzz_1e21_V_per_m2": 2.8, "asymmetry": 0.07, "isotope": "2H", "quadrupole_coupling_size_MHz": 0.193, "highest_NQR_line_MHz": 0.148}, "H2": {"Vzz_1e21_V_per_m2": 2.91, "asymmetry": 0.1, "isotope": "2H", "quadrupole_coupling_size_MHz": 0.201, "highest_NQR_line_MHz": 0.156}, "H3": {"Vzz_1e21_V_per_m2": 2.85, "asymmetry": 0.1, "isotope": "2H", "quadrupole_coupling_size_MHz": 0.197, "highest_NQR_line_MHz": 0.153}, "H4": {"Vzz_1e21_V_per_m2": 2.84, "asymmetry": 0.07, "isotope": "2H", "quadrupole_coupling_size_MHz": 0.196, "highest_NQR_line_MHz": 0.151}, "H5": {"Vzz_1e21_V_per_m2": 2.69, "asymmetry": 0.08, "isotope": "2H", "quadrupole_coupling_size_MHz": 0.186, "highest_NQR_line_MHz": 0.143}, "H6": {"Vzz_1e21_V_per_m2": 2.66, "asymmetry": 0.08, "isotope": "2H", "quadrupole_coupling_size_MHz": 0.184, "highest_NQR_line_MHz": 0.142}, "H7": {"Vzz_1e21_V_per_m2": 2.83, "asymmetry": 0.06, "isotope": "2H", "quadrupole_coupling_size_MHz": 0.196, "highest_NQR_line_MHz": 0.15}, "H8": {"Vzz_1e21_V_per_m2": 2.81, "asymmetry": 0.06, "isotope": "2H", "quadrupole_coupling_size_MHz": 0.194, "highest_NQR_line_MHz": 0.148}, "H9": {"Vzz_1e21_V_per_m2": 2.75, "asymmetry": 0.06, "isotope": "2H", "quadrupole_coupling_size_MHz": 0.19, "highest_NQR_line_MHz": 0.145}, "H10": {"Vzz_1e21_V_per_m2": 2.75, "asymmetry": 0.09, "isotope": "2H", "quadrupole_coupling_size_MHz": 0.19, "highest_NQR_line_MHz": 0.147}, "H11": {"Vzz_1e21_V_per_m2": 3.11, "asymmetry": 0.2, "isotope": "2H", "quadrupole_coupling_size_MHz": 0.215, "highest_NQR_line_MHz": 0.172}, "H12": {"Vzz_1e21_V_per_m2": 2.77, "asymmetry": 0.22, "isotope": "2H", "quadrupole_coupling_size_MHz": 0.191, "highest_NQR_line_MHz": 0.154}, "H13": {"Vzz_1e21_V_per_m2": 2.93, "asymmetry": 0.07, "isotope": "2H", "quadrupole_coupling_size_MHz": 0.203, "highest_NQR_line_MHz": 0.156}, "O1": {"Vzz_1e21_V_per_m2": 17.2, "asymmetry": 0.73, "isotope": "17O", "quadrupole_coupling_size_MHz": 10.7, "highest_NQR_line_MHz": 2.95}, "O2": {"Vzz_1e21_V_per_m2": -15.0, "asymmetry": 0.14, "isotope": "17O", "quadrupole_coupling_size_MHz": 9.3, "highest_NQR_line_MHz": 2.78}, "N1": {"Vzz_1e21_V_per_m2": -5.7, "asymmetry": 0.68, "isotope": "14N", "quadrupole_coupling_size_MHz": 2.81, "highest_NQR_line_MHz": 2.59}, "N2": {"Vzz_1e21_V_per_m2": -6.59, "asymmetry": 0.47, "isotope": "14N", "quadrupole_coupling_size_MHz": 3.26, "highest_NQR_line_MHz": 2.83}, "S": {"Vzz_1e21_V_per_m2": 20.3, "asymmetry": 0.89, "isotope": "33S", "quadrupole_coupling_size_MHz": 34.1, "highest_NQR_line_MHz": 19.2}, "Cl": {"Vzz_1e21_V_per_m2": 36.3, "asymmetry": 0.19, "Vzz_axis": "towards a neighbouring C", "isotope": "35Cl", "quadrupole_coupling_size_MHz": 71.6, "highest_NQR_line_MHz": 36.0}}}, "structure": {"cell": {"a": 6.081, "b": 9.97, "c": 11.435, "alpha": 93.91, "beta": 93.88, "gamma": 93.91}, "sites": [["C", "2i", 0.0003, 0.3663, 0.3024], ["C", "2i", 0.001, 0.6531, 0.095], ["C", "2i", 0.0222, 0.7863, 0.2815], ["C", "2i", 0.0585, 0.8861, 0.8179], ["C", "2i", 0.0874, 0.3122, 0.7986], ["C", "2i", 0.1236, 0.2, 0.1644], ["C", "2i", 0.1565, 0.3284, 0.2242], ["C", "2i", 0.1807, 0.7197, 0.6788], ["C", "2i", 0.2041, 0.7128, 0.0706], ["C", "2i", 0.2104, 0.8461, 0.7394], ["C", "2i", 0.2246, 0.8461, 0.2544], ["C", "2i", 0.2447, 0.9888, 0.4296], ["C", "2i", 0.318, 0.8081, 0.1502], ["C", "2i", 0.3467, 0.4242, 0.205], ["C", "2i", 0.3877, 0.405, 0.6821], ["H", "2i", 0.0198, 0.4657, 0.3484], ["H", "2i", 0.0503, 0.1862, 0.6378], ["H", "2i", 0.0921, 0.419, 0.9679], ["H", "2i", 0.0786, 0.9844, 0.8653], ["H", "2i", 0.0845, 0.0281, 0.4081], ["H", "2i", 0.2246, 0.9068, 0.4879], ["H", "2i", 0.2762, 0.6839, -0.0108], ["H", "2i", 0.2967, 0.6883, 0.6161], ["H", "2i", 0.3515, 0.9145, 0.7258], ["H", "2i", 0.3561, 0.0698, 0.4729], ["H", "2i", 0.3705, 0.4806, 0.3828], ["H", "2i", 0.3649, 0.4378, 0.8533], ["H", "2i", 0.4776, 0.8549, 0.1334], ["O", "2i", 0.3418, 0.9443, 0.3256], ["O", "2i", 0.4256, 0.4325, 0.1096], ["N", "2i", 0.2894, 0.3823, 0.7807], ["N", "2i", 0.4265, 0.5045, 0.304], ["S", "2i", 0.3069, 0.341, 0.5452], ["Cl", "2i", 0.3107, 0.1398, 0.0699]], "relaxed_in": "r²SCAN+rVV10", "starting_structure": "a measured one from the Crystallography Open Database"}, "ground_state": {"method": "r²SCAN+rVV10", "program": "dft", "energy_above_hull_meV_per_atom": 250, "magnetic_order": "none"}, "notes_on_the_results": {"notes": ["By Löwdin's projections, Cl's p orbital along the axis of Vzz holds 1.27 electrons, and the two across it 1.93 each on average. These counts move charge from anions to cations, so they compare only between sites with like neighbours, and to about 0.03 electron. In our tests such counts followed large changes of a gradient, but not always those of about 10%.", "Where the asymmetry is near 1, Vzz's sign and axis say little."]}, "run_times": {"this_property": ["r²SCAN+rVV10 single point with electric field gradients (68 atoms, 60 k-points): 26 s on 16 vCPUs (AMD EPYC).", "r²SCAN+rVV10 single point (68 atoms, 60 k-points): 43 s on 16 vCPUs (AMD EPYC).", "Together these used 18 vCPU-minutes."]}}